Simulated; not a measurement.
{"formula": "Sb2AsS2", "space_group": "C2/m", "property": "relaxed structure and formation energy", "method": {"name": "r²SCAN+rVV10", "program": "dft", "known_error": "On layered crystals in our tests, it missed measured formation enthalpies by 0.08 eV per atom and volumes by 1.9% on average. Its competing phases and elements may have used one too. Put on one zero, their energies agreed within 0.13 meV per atom in nine of ten, but about one magnetic run in fifty ended in another state."}, "notes": ["The values with spin–orbit coupling rest on a further run, with no atom moved. All the others leave it out.", "The hull is built from a list of measured and predicted phases of these elements, in the same method. Most of those were relaxed by a learned potential and then loosely by DFT, which in a few left the potential's cell as it was.", "A label such as Sb1 counts that element's sites, in the structure's order.", "The formation energy is relative to rhombohedral Sb, grey As and orthorhombic S₈.", "Our list of phases has no other structure of this formula, so none was compared."], "caution": "Some of these results are doubtful; see the notes after them.", "structure": {"cell": {"a": 10.886, "b": 3.95, "c": 12.748, "beta": 116.45}, "sites": [["Sb", "4i", 0.0499, 0, 0.3301], ["Sb", "4i", 0.1909, 0, 0.1011], ["As", "4i", 0.3949, 0, 0.5117], ["S", "4i", 0.2037, 0, 0.737], ["S", "4i", 0.3996, 0, 0.0748]], "relaxed_in": "r²SCAN+rVV10", "before_relaxation": {"source": "a measured one from the Crystallography Open Database", "space_group": "C2/m", "cell": {"a": 10.75, "b": 3.959, "c": 12.49, "beta": 115.25}, "sites": [["Sb", "4i", 0.0452, 0, 0.3245], ["Sb", "4i", 0.1881, 0, 0.1021], ["As", "4i", 0.3942, 0, 0.5156], ["S", "4i", 0.2114, 0, 0.7376], ["S", "4i", 0.4063, 0, 0.0916]]}}, "values": {"formation_energy_eV_per_atom": -0.224, "energy_above_hull_meV_per_atom": 0, "cohesive_energy_eV_per_atom": 3.19, "band_gap_eV": 0.35, "gap_is_direct": false, "least_direct_gap_eV": 0.56, "density_g_per_cm3": 5.18, "volume_Å3_per_atom": 24.54, "magnetic_order": "none", "formation_energy_with_spin_orbit_eV_per_atom": -0.217, "band_gap_with_spin_orbit_eV": 0.32, "least_direct_gap_with_spin_orbit_eV": 0.5, "dimensions_of_bonding": 2, "is_polar": false, "nearest_neighbours_Å": {"As–As": 2.43, "Sb–S": 2.44}, "neighbours": {"Sb1": "1 S at 2.50 Å and 3 As (2 at 2.69 and 1 at 3.42 Å) [SbSAs₂ trigonal pyramid; 2 more S at 3.53 Å]", "Sb2": "5 S (1 at 2.44, 2 at 2.71 and 2 at 2.82 Å) [SbS₅ square pyramid]", "As": "1 As at 2.43 Å and 3 Sb (2 at 2.69 and 1 at 3.42 Å)", "S1": "3 Sb (1 at 2.50 and 2 at 2.71 Å)", "S2": "3 Sb (1 at 2.44 and 2 at 2.82 Å)"}, "shortest_distances_of_other_pairs_Å": {"Sb–Sb": 3.79}, "lowest_mixture_of_other_formulas": [{"formula": "Sb2S3", "space_group": "Pnma", "share_of_atoms": 0.667, "formation_energy_eV_per_atom": -0.319, "structure_is_from": "the Materials Project"}, {"formula": "SbAs", "space_group": "R3m", "share_of_atoms": 0.267, "formation_energy_eV_per_atom": -0.011, "structure_is_from": "the Materials Project"}, {"formula": "As", "share_of_atoms": 0.067}], "energy_above_that_mixture_meV_per_atom": -9}, "measured": ["Measured at an unlisted temperature: a = 10.750 Å, b = 3.959 Å, c = 12.490 Å and β = 115.25° (Bonazzi et al., American Mineralogist 80, 1054, 1995; COD 9001702). The relaxed volume is 2.1% larger. In the measured cell, the relaxed fractional coordinates put every atom within 0.20 Å of its measured place.", "Measured: density 5.21 g/cm³ (pääkkönenite, calculated from X-ray cell).", "Measured: density 5.21 g/cm³ (paakkonenite).", "Measured: density 5.21 g/cm³ (pääkkönenite, X-ray density).", "Measured: volume 24.04 Å³/atom (diffraction)."], "notes_on_the_results": {"notes": ["DFT reaches this structure both by itself and after a learned potential has taken the relaxation's first steps. No distortion of lower symmetry was looked for, except any that an order of spins or orbitals brings, so the crystal may be unstable against one.", "With a gap as narrow as this crystal's, r²SCAN+rVV10 can put the wrong valley lowest, as it does in Ge.", "Through its 3 As and 1 S, Sb1 shares edges with 2 Sb, and corners with 4 Sb (Sb–As/S–Sb 94 to 107°). Through its 5 S, Sb2 shares edges with 4 Sb, and corners with 2 Sb (Sb–S–Sb 107°).", "The strongest bonds, judged by their lengths, form layers, and the shortest contact between those is Sb–As at 3.42 Å.", "The relaxed crystal is itself among the listed phases, one from the Materials Project, and the Materials Project or the COD lists a sample in its space group.", "No moments survive from a start with parallel spins.", "The band gap is indirect, from the zone-boundary point k = (1, 0, −1) to the zone-boundary point k = (1, 0, −0.5). At their nearest, the two edges' k-points lie 0.28 Å⁻¹ apart. The least direct gap lies at a point near k = (0.96, 0, −0.06). Here k is in the reciprocal axes of the conventional cell.", "In r²SCAN+rVV10, a gap as narrow as this crystal's is often half the real one, or less."]}, "run_times": {"relaxation_and_ground_state": ["r²SCAN+rVV10 single point, 3 runs (10 atoms): from 6 s (54 k-points) to 14 s (36 k-points, spin-polarised) on 4 vCPUs (AMD EPYC), summing to 33 s.", "r²SCAN+rVV10 relaxation, 3 runs (10 atoms): from 16 s (36 k-points, 6 steps) to 99 s (100 k-points, 10 steps) on 4 vCPUs, summing to 2.2 min.", "r²SCAN+rVV10 relaxation (10 atoms, 180 k-points, 2 steps): 10 s on 16 vCPUs (Intel Xeon).", "r²SCAN+rVV10 single point with band energies, 2 runs (10 atoms, 120 k-points): 5 s (bands at 20 k-points) and 12 s (bands at 169 k-points) on 16 vCPUs (AMD EPYC).", "r²SCAN+rVV10 single point with band energies, 2 runs (10 atoms, 120 k-points, bands at 10 k-points): 11 s each on 4 vCPUs (AMD EPYC).", "r²SCAN+rVV10+SOC single point with band energies (10 atoms, 54 k-points, bands at 13 k-points): 13 s on 16 vCPUs (AMD EPYC).", "Together these used 23 vCPU-minutes."]}}